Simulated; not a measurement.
{"formula": "Ti3Mo2Zn", "space_group": "Cmmm", "property": "electric field gradients and quadrupole couplings", "method": {"name": "r²SCAN", "program": "dft", "known_error": "In our tests on 74 crystals, 83 quadrupole couplings of various elements lay typically 10% from the measured ones, and within 25% four times in five, though small ones can be far off."}, "notes": ["The gradients are for atoms at rest. Vzz is the tensor's principal value of largest size. A coupling is the size of eQVzz/h, for the isotope's tabulated quadrupole moment Q (Stone, IAEA, INDC(NDS)-0833, 2021). A site's number counts its element's sites in the structure's order."], "caution": "Some of these results are doubtful; see the notes after them.", "structure": {"cell": {"a": 4.452, "b": 12.963, "c": 3.239}, "sites": [["Ti", "2a", 0, 0, 0], ["Ti", "4i", 0, 0.3254, 0], ["Mo", "4j", 0, 0.1618, 0.5], ["Zn", "2c", 0.5, 0, 0.5]], "relaxed_in": "r²SCAN", "starting_structure": "a calculated one from the Alexandria database"}, "values": {"sites": {"Ti1": {"Vzz_1e21_V_per_m2": 2.75, "asymmetry": 0.34, "isotope": "49Ti", "quadrupole_coupling_size_MHz": 16.4, "highest_NQR_line_MHz": 3.48}, "Ti2": {"Vzz_1e21_V_per_m2": 1.7, "asymmetry": 0.56, "isotope": "49Ti", "quadrupole_coupling_size_MHz": 10.1, "highest_NQR_line_MHz": 2.1}, "Mo": {"Vzz_1e21_V_per_m2": -5.48, "asymmetry": 0.94, "isotope": "95Mo", "quadrupole_coupling_size_MHz": 2.92, "highest_NQR_line_MHz": 0.779}, "Zn": {"Vzz_1e21_V_per_m2": 2.95, "asymmetry": 0.39, "Vzz_axis": "along c", "isotope": "67Zn", "quadrupole_coupling_size_MHz": 8.71, "highest_NQR_line_MHz": 2.54}}}, "ground_state": {"method": "r²SCAN", "program": "dft", "energy_above_hull_meV_per_atom": 23, "magnetic_order": "none"}, "notes_on_the_results": {"notes": ["At Ti1, Ti2 and Mo, a coarser mesh of k-points may change the gradient by up to a quarter, or by 0.04 × 10²¹ V/m² where it is small.", "Where the asymmetry is near 1, Vzz's sign and axis say little."]}, "run_times": {"this_property": ["r²SCAN single point with electric field gradients (6 atoms, 4,160 k-points): 18 s on 16 vCPUs (AMD EPYC).", "r²SCAN single point with electric field gradients (6 atoms, 1,950 k-points): 30 s on 4 vCPUs (AMD EPYC).", "Together these used 6.8 vCPU-minutes."]}}